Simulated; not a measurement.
{"step": "cyclo[C(CH3)N(CH3)SiHN(CH3)]* → cyclo[C(CH3)N(CH3)SiN(CH3)]* + H*", "face": "NiSi(010)", "about": "Part of a network of reactions for the thermal atomic layer deposition of NiSi on itself. The slab was cut from the crystal at rev-vdW-DF2's lattice (a = 5.156, b = 3.364, c = 5.600 Å), and is 6.7 Å thick, with its lowest 40% of atoms held and Ni and Si outermost. In rev-vdW-DF2 its surface energy is 16% above that of the lowest face that was tried, (111), at chemical potentials midway between those of the film's equilibria with its two neighbouring solids. In rev-vdW-DF2's tests of this slab with Cl, CO and an adatom, a finer k-mesh than the energies' moved an energy of adsorption by up to 0.01 eV (0.9%), a wider cell (where the site was the same) by 0.05 eV (3.9%), and more held layers by 0.03 eV (2.3%), where the percentages are of those energies' mean size. Large adsorbates in the wide cell also shift the top atoms sideways, by up to 0.5 Å, which those tests don't cover. ", "method": "Plane-wave PAW DFT in our DFT code. rev-vdW-DF2 made the structures and vibrations, from starts that learned potentials proposed, and r²SCAN+rVV10, optB88-vdW and RPBE are single points on those structures. optB88-vdW is close kin to rev-vdW-DF2, so their agreement shows little, and RPBE has no dispersion, so it binds large fragments too weakly. A star marks what is adsorbed. Each fragment is alone in its cell on a clean face, where a film that grows is crowded and rough. Energies are electronic, with no zero-point energy unless they say so. The slab is Ni40Si40, with its lowest 32 atoms held, in a cell of 1.16 nm² by 22.5 Å, with a dipole correction. Its k-mesh is 2×2 shifted for structures and 3×3 shifted for energies, which are extrapolated from a Gaussian smearing of 0.2 eV. Each energy had a search for lower electronic states. rev-vdW-DF2's also tested for a magnet, and the other methods have spin only where it found one. Wavenumbers are with the slab held still, so by the reduced mass the stretch of a bond to one of its atoms is too low, by up to about half where that atom is much the lighter. Reactants and products are each at their lowest found, and apart, from runs that aren't among those timed here. Atoms count as bonded within 1.22 times the sum of their covalent radii plus 0.1 Å, and hollows of different stacking aren't told apart.", "search": "The learned potential PET-MAD began 18 scans and 40 guesses with the bonds half made, and refined the lowest, which it also tried at 24 other places. Another learned potential climbed from 32 copies of the lowest tops. DFT tried 2 of the lowest paths, and a lower one may exist. Moves between sites and conformers are taken to be faster than the step. One calculator jumped between all these structures, which is the likely cause of any warning on its trajectory's energy.", "known_errors": ["Against 15 barriers of small molecules on Ru, Rh, Ir and NiAl, derived from measurements (three are those of functionals that match molecular beams, one of them RPBE), the mean absolute error was 0.41 eV (46% of the mean size) in rev-vdW-DF2, 0.50 (55%) in r²SCAN+rVV10, 0.35 (39%) in optB88-vdW and 0.16 (18%) in RPBE. On average rev-vdW-DF2 put the 7 from the gas 0.56 eV (77%) too low, the 5 splittings on the surface 0.29 eV (31%) too low and the 3 recombinations 0.28 eV (22%) too high. In rev-vdW-DF2, 29 differences between them of over 0.2 eV (0.87 on average) were 58% off, and 86% had the right sign. So rev-vdW-DF2 missed our pass mark (0.2 eV and 25%, with differences under 50% off and 85% right in sign). RPBE met it. Trends between faces are barely tested. No measured case had a halogen, a precursor or a large ligand, or was on Mo or a silicide.", "A random 162 steps were searched again on PET-MAD alone, about three times as hard and from another seed. In rev-vdW-DF2 its top was over 0.1 eV lower (about 14% of a typical barrier) in 24, and that much higher in 11. Only 10 of the lower ones were converged saddles that lead to the products, and those were at most 0.5 eV lower.", "As a test of the program alone, VASP made r²SCAN+rVV10 single points on the same structures for 1099 steps of smaller fragments without spin. Its barriers differed from our DFT code's by a mean 0.004 eV (0.6% of their mean size), and by at most 0.03."], "outcome": "The top is a saddle that was converged on DFT's forces, with a negative curvature along its mode. DFT relaxations from its two sides gave the structures before and after it. Those could stop at 0.05 eV/Å, so either may be a shelf and no true minimum.", "top_above_the_reactants_eV": {"rev-vdW-DF2": 0.83, "r²SCAN+rVV10": 0.91, "optB88-vdW": 0.87, "RPBE": 0.8, "range": "0.11 eV, 13% of their mean size (0.08 eV without RPBE)"}, "reaction_energy_eV": {"rev-vdW-DF2": 0.14, "r²SCAN+rVV10": 0.13, "optB88-vdW": 0.16, "RPBE": 0.13, "range": "0.03 eV, 21% of their mean size (0.03 eV without RPBE)", "signs": "agree"}, "rates": {"about": "By transition-state theory, at kT/h over the highest in free energy of the top and the two sides, with no tunnelling, diffusion or count of equivalent paths. Where two fragments meet, a constant is per site, and is to be multiplied by both coverages. The adsorbate's atoms vibrate harmonically on a rigid slab, with imaginary modes and those under 50 cm⁻¹ raised to that, which understates the entropy of what is loosely bound.", "°C": [200, 300, 400], "forward": {"rev-vdW-DF2_zero_point_change_to_the_top_eV": -0.06, "rev-vdW-DF2_prefactor_over_the_top_at_300_°C_per_s": "1.1e+13", "log10_rate_constant_per_s": {"rev-vdW-DF2": [4.8, 6.2, 7.3], "r²SCAN+rVV10": [3.9, 5.6, 6.7], "optB88-vdW": [4.4, 6.0, 7.1], "RPBE": [5.1, 6.5, 7.5], "range": [1.2, 0.9, 0.8], "range_without_RPBE": [0.9, 0.6, 0.6]}}, "backward": {"rev-vdW-DF2_zero_point_change_to_the_top_eV": -0.04, "rev-vdW-DF2_prefactor_over_the_top_at_300_°C_per_s": "4.2e+12", "log10_rate_constant_per_s": {"rev-vdW-DF2": [5.6, 6.9, 7.7], "r²SCAN+rVV10": [4.7, 6.1, 7.1], "optB88-vdW": [5.5, 6.7, 7.6], "RPBE": [5.8, 7.0, 7.8], "range": [1.1, 0.9, 0.7], "range_without_RPBE": [0.9, 0.8, 0.6]}}}, "in_rev-vdW-DF2": {"apart": {"cyclo[C(CH3)N(CH3)SiHN(CH3)]*": "C to 1 Ni and 1 Si; N to 1 Si (×2); Si to 2 Ni and 1 Si", "cyclo[C(CH3)N(CH3)SiN(CH3)]*": "C to 1 Si; N to 1 Ni; Si to 2 Ni and 1 Si; N to 1 Si", "H*": "H to 1 Si"}, "along_the_path": {"before": {"eV_against_the_top_on_the_structures_mesh": -0.82, "parting_Si11–H12_Å": 1.51, "bonded": "C to 1 Si; N to 1 Ni; Si to 2 Ni and 1 Si; N to 1 Si"}, "top": {"eV_against_the_top_on_the_structures_mesh": 0.0, "parting_Si11–H12_Å": 1.61, "bonded": "C to 1 Si; N to 1 Ni; Si to 2 Ni and 1 Si; N to 1 Si"}, "after": {"eV_against_the_top_on_the_structures_mesh": -0.59, "parting_Si11–H12_Å": 2.63, "bonded": "C to 1 Si; N to 1 Ni; Si to 2 Ni and 1 Si; H to 1 Si; N to 1 Si"}}, "at_the_top": {"bonds_to_the_slab_Å": {"C5–Si(s)": [2.0], "N6–Ni(s)": [2.15], "Si11–Ni(s)": [2.33, 2.38], "Si11–Si(s)": [2.66], "N13–Si(s)": [1.87]}, "own_bonds_Å": {"C1–C5": 1.51, "C5–N6": 1.49, "N6–C7": 1.46, "N6–Si11": 1.82, "Si11–H12": 1.61, "C5–N13": 1.53, "Si11–N13": 2.01, "N13–C14": 1.49}, "bader_charge_e": -0.89, "bader_charges_e": {"C1": 0.02, "C5": 0.0, "N6": -1.32, "C7": 0.33, "Si11": 1.61, "N13": -1.45, "C14": 0.27}, "work_function_eV": {"clean": 5.01, "with_it": 3.88}, "d_band_centre_of_the_bonded_atoms_when_clean_eV": -1.77, "largest_move_of_a_slab_atom_Å": 0.24, "wavenumbers_cm-1": "800i 112 129 137 181 191 217 236 263 269 272 296 317 331 343 389 449 514 592 682 750 783 867 976 1043 1058 1082 1094 1107 1128 1167 1186 1352 1386 1391 1413 1418 1426 1431 1439 1445 1509 2895 2924 2930 2955 2994 3002 3008 3012 3014", "structure_Å": "C1 0.00 0.00 2.88; H2 -1.03 -0.27 2.61; H3 0.00 0.49 3.86; H4 0.57 -0.94 2.95; C5 0.60 0.85 1.78; N6 1.96 1.42 2.04; C7 2.91 0.73 2.90; H8 2.54 0.64 3.93; H9 3.13 -0.28 2.51; H10 3.85 1.30 2.91; Si11 1.68 3.15 1.56; H12 0.84 4.48 1.94; N13 -0.10 2.19 1.53; C14 -0.91 2.68 2.68; H15 -0.32 2.70 3.61; H16 -1.26 3.70 2.45; H17 -1.80 2.04 2.81; Si(s) 1.00 -0.02 0.02; Ni(s) 2.65 1.62 0.02; Si(s) 0.91 5.21 0.05; Ni(s) 3.11 4.11 -0.02; Si(s) -1.05 2.45 -0.06"}}, "run_times": ["a search for a fragment's poses with the learned potential PET-MAD (97 atoms): 718 s on 16 vCPUs (AMD EPYC).", "a search for a step's saddles with the learned potential PET-MAD (97 atoms): 2,031 s on 16 vCPUs (Intel Xeon).", "rev-vdW-DF2 search for a saddle and its ends in our DFT code, with the learned potential PET-MAD choosing the steps (97 atoms): 1,092 s on 16 vCPUs (Intel Xeon).", "rev-vdW-DF2 relaxation of a slab in our DFT code (80 atoms): 40 s on 16 vCPUs (Intel Xeon).", "rev-vdW-DF2 single point on a slab in our DFT code, with a search for lower electronic states, 3 runs (80 to 97 atoms): 25 to 288 s each on 16 vCPUs (AMD EPYC, Intel Xeon).", "r²SCAN+rVV10 single point on a slab in our DFT code, with a search for lower electronic states, 2 runs (80 to 97 atoms): 140 to 243 s each on 16 vCPUs (AMD EPYC, Intel Xeon).", "optB88-vdW single point on a slab in our DFT code, with a search for lower electronic states, 2 runs (80 to 97 atoms): 48 to 109 s each on 16 vCPUs (Intel Xeon).", "RPBE single point on a slab in our DFT code, with a search for lower electronic states, 2 runs (80 to 97 atoms): 28 to 49 s each on 16 vCPUs (AMD EPYC, Intel Xeon).", "searches for saddles and their ends with a learned potential, and not DFT (97 atoms): 20 s on one shared H100.", "rev-vdW-DF2 force constants of an adsorbate by finite differences in our DFT code, 3 runs (97 atoms): 446 to 768 s each on 16 vCPUs (AMD EPYC, Intel Xeon)."]}